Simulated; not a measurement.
{"formula": "SrAg2In3", "space_group": "C2/m", "property": "Bader charges", "method": {"name": "r²SCAN, with Bader's analysis of the density", "program": "our DFT code", "known_error": "In our tests on over 100 crystals, our DFT code's and VASP's mean charges of an element differed by 0.01 e in the median, and by about 0.3 e at most, in perchlorates, where our DFT code's match a calculation with all the electrons."}, "notes": ["Sites are numbered by element in the order of the structure's list, and are given only where an element's atoms differ by 0.05 e or more.", "A Bader charge is not an oxidation state: in a salt it's usually smaller, and in an alloy it also counts how the atoms share the space.", "Our own script averages the atoms' charges, and gives any maximum of the density on a bond between two like atoms of a non-metal or metalloid to those atoms.", "Electrons between the atoms, as in an electride, count as an atom's unless the density has a maximum there."], "structure": {"cell": {"a": 18.302, "b": 4.568, "c": 11.27, "beta": 106.5}, "sites": [["Sr", "2a", 0, 0, 0], ["Sr", "4i", 0.1571, 0, 0.7023], ["Ag", "4i", 0.2004, 0, 0.1201], ["Ag", "4i", 0.3561, 0, 0.5385], ["Ag", "4i", 0.4723, 0, 0.218], ["In", "2d", 0, 0.5, 0.5], ["In", "4i", 0.0434, 0, 0.3512], ["In", "4i", 0.2129, 0, 0.3767], ["In", "4i", 0.3308, 0, 0.04], ["In", "4i", 0.3753, 0, 0.8035]], "relaxed_in": "r²SCAN", "starting_structure": "a calculated one from the Alexandria database"}, "values": {"mean_charges_e": {"Sr": 1.42, "Ag": -0.66, "In": -0.03}, "charges_of_unlike_sites_e": {"Ag1": -0.68, "Ag2": -0.63, "Ag3": -0.68, "In1": -0.09, "In2": 0.0, "In3": 0.01, "In4": 0.0, "In5": -0.1}, "mean_basin_volumes_Å3": {"Sr": 21.3, "Ag": 25.8, "In": 25.9}}, "ground_state": {"method": "r²SCAN", "program": "our DFT code", "energy_above_hull_meV_per_atom": 29, "magnetic_order": "none"}, "run_times": {"this_property": ["Our DFT code, r²SCAN single point with Bader charges (18 atoms, 240 k-points): 32 s on 16 vCPUs (AMD EPYC)."]}}